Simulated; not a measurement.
{"material": "amorphous C₇₀Si₃₀ at 2.686 g/cm³", "nominal_atomic_percent": {"C": 70.0, "Si": 30.0}, "how_its_cells_were_made": "Learned potentials (NEPs) cooled 6 melts of about 100 atoms (starting temperature 3900 to 4400 K) at 8.5 to 39 K/ps, at the stated density. Of several coolings of each, the amorphous one of lowest energy was annealed by the learned potential PET-MAD. The amorphous ones were 2 from NEP89. VASP, in r²SCAN+rVV10 without spin, then relaxed each glass's atoms at 0 K. Springs hindered gas molecules from forming while it was hot. The density is an input. So fast a quench leaves far more dangling bonds than a real film has, and the composition may really crystallise or unmix.", "cell": "Number 1 of 2. One cell's values scatter about the glass's.", "atoms_in_the_cell": {"C": 70, "Si": 30}, "structure": {"method": "A learned potential's quench, last relaxed in r²SCAN+rVV10 by our DFT code.", "cubic_cell_side_angstrom": 10.134, "positions_angstrom": {"C": [[0.23, 0.12, 10.05], [7.29, 9.93, 1.56], [6.31, 8.2, 4.83], [7.58, 1.14, 1.01], [1.77, 9.68, 1.93], [9.25, 9.83, 4.62], [1.67, 2.66, 2.98], [3.86, 2.94, 2.38], [8.75, 9.56, 6.0], [8.96, 2.81, 6.21], [8.5, 4.1, 3.64], [1.14, 4.23, 4.73], [3.38, 6.77, 8.1], [7.57, 4.57, 8.18], [6.61, 5.73, 7.97], [6.94, 7.59, 1.1], [9.37, 8.21, 6.43], [6.91, 9.76, 2.89], [9.88, 0.92, 2.77], [0.71, 9.89, 2.96], [4.02, 9.54, 10.08], [0.55, 1.98, 3.55], [1.74, 3.32, 5.8], [5.9, 8.73, 7.48], [3.5, 4.24, 3.16], [5.8, 5.78, 6.88], [1.92, 4.03, 3.39], [0.32, 5.61, 8.28], [9.5, 3.2, 0.17], [6.56, 8.5, 3.37], [6.93, 5.02, 2.14], [4.66, 7.83, 5.16], [9.33, 5.78, 5.41], [4.82, 1.65, 0.47], [8.64, 7.12, 5.69], [3.53, 5.51, 2.24], [6.85, 6.53, 0.18], [7.26, 8.88, 0.67], [7.24, 0.89, 3.67], [5.07, 0.87, 4.91], [8.4, 5.21, 4.42], [0.87, 9.19, 0.76], [8.75, 0.62, 3.75], [3.81, 0.61, 0.72], [6.68, 8.24, 8.58], [10.09, 7.07, 8.66], [2.84, 6.64, 2.92], [3.89, 5.47, 0.93], [6.78, 6.11, 2.97], [6.81, 5.15, 0.69], [2.76, 0.76, 1.62], [7.13, 5.91, 4.38], [6.53, 1.07, 5.03], [6.69, 6.85, 8.95], [0.7, 5.7, 4.87], [9.61, 8.1, 7.92], [0.41, 9.26, 4.19], [7.48, 3.83, 2.71], [0.63, 5.88, 1.1], [3.85, 8.37, 0.62], [6.68, 7.42, 2.48], [2.74, 2.07, 2.28], [4.15, 4.64, 4.59], [4.03, 1.55, 5.48], [1.74, 6.56, 5.64], [7.38, 7.15, 5.12], [2.88, 0.58, 5.5], [5.07, 2.65, 1.63], [7.31, 9.25, 9.4], [2.32, 3.9, 7.07]], "Si": [[1.14, 5.74, 2.84], [3.55, 6.83, 9.88], [5.92, 4.75, 5.31], [1.23, 0.94, 8.59], [8.04, 4.1, 9.88], [3.63, 3.35, 5.85], [9.58, 1.08, 6.84], [4.6, 9.94, 8.31], [4.43, 2.69, 9.01], [0.62, 7.46, 0.26], [9.16, 4.62, 7.09], [6.44, 1.0, 9.63], [3.99, 9.49, 4.44], [2.02, 5.77, 7.34], [7.06, 2.68, 5.88], [6.84, 9.57, 6.0], [3.44, 6.45, 4.67], [9.72, 3.18, 4.52], [5.1, 4.21, 0.49], [0.61, 4.54, 9.94], [2.16, 3.1, 8.78], [6.82, 2.22, 2.33], [6.52, 2.81, 8.07], [1.05, 8.31, 5.73], [3.14, 8.46, 2.37], [9.42, 1.51, 0.92], [2.52, 9.73, 7.11], [1.32, 1.49, 5.35], [4.76, 7.33, 6.96], [9.1, 9.7, 8.79]]}}, "density": {"method": "It's an input.", "g_per_cm3": 2.69}, "pressure": {"method": "The static pressure at that density, in r²SCAN+rVV10 by our DFT code.", "known_error": "It was within 1.5 GPa of VASP's in 19 films. It depends on the quench, and isn't a prediction of a deposited film's stress.", "gpa": -0.3}, "thermal_conductivity": {"method": "Calculated by the harmonic theory of Allen and Feldman, in r²SCAN+rVV10 without spin, by our plane-wave PAW DFT code. That relaxed the cell's atoms again at its volume, to 0.003 eV/Å, and found its force constants by perturbation theory, at 500 eV and the k-point (¼, ¼, ¼). They were interpolated to 4×4×4 wavevectors. The long-ranged forces of the Born charges are left out in this cell, where the filled and empty levels at that k-point, which may be a defect's, lie within 0.5 eV, and the levels there are smeared by 0.05 eV. A mode's diffusivity sums its couplings to the others by the heat flux, and we gave that sum's delta function a Gaussian's standard deviation of 2.1 meV, which is four spacings of the lower half of the modes. The modes have Bose–Einstein statistics, and the structure is frozen at every temperature. Anharmonicity, the long free paths of sound waves, any electrons' heat and a film's interfaces are left out.", "known_error": "It failed its check, and can read far too low. For 17 films of silicon nitride, silicon and carbon at room temperature, it gave a median 0.7 of the measured value, and 0.4 to 1.0 for eight in ten. It told them apart no better than one constant does. Hydrogenated silicon came out at a third of the measured value, and a bulk diamond-like carbon at under a tenth. Three carbon films read 0.8 to 1.5 at room temperature, and 0.4 to 0.9 at 100 K.", "cautions": ["Some of these results are doubtful; see the notes after them."], "at_300_k_w_per_m_k": 1.15, "along_x_y_and_z_at_300_k_w_per_m_k": [0.925, 1.35, 1.17], "by_temperature_w_per_m_k": {"100 K": 0.437, "150 K": 0.704, "200 K": 0.903, "250 K": 1.05, "300 K": 1.15, "400 K": 1.28, "500 K": 1.36, "600 K": 1.4}, "notes_on_the_results": {"cautions": ["In this cell, halving or doubling the Gaussian changes the value at 100 K by 21%."]}}, "notes_on_the_results": {"remarks": ["4 of the 6 melts ended with crystallites or stacked layers, and are left out."]}, "run_times": ["r²SCAN+rVV10 relaxation, perturbation theory and Allen–Feldman sums in our DFT code (100 atoms): 383 s on 16 vCPUs (AMD EPYC)."]}